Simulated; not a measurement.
{"material": "amorphous Si₉₃Zr₇ oxynitride with 62% N", "nominal_atomic_percent": {"N": 37.46, "O": 22.96, "Si": 36.81, "Zr": 2.77}, "how_its_cells_were_made": "The learned potential PET-MAD-S 1.6 cooled 6 melts of about 100 atoms (starting temperature 3800 to 4200 K) at 84 to 92 K/ps, with its pressure corrected to DFT's, to 45% of their starting temperature, and then to 300 K in a few ps. VASP, in r²SCAN+rVV10 without spin, then relaxed each glass's atoms and volume at 0 K. Springs kept the hot anions from pairing. So fast a quench leaves more disorder than a real glass has, and the composition may really crystallise or unmix.", "cell": "Number 6 of 6. One cell's values scatter about the glass's.", "atoms_in_the_cell": {"N": 38, "O": 23, "Si": 37, "Zr": 3}, "structure": {"method": "A learned potential's quench, last relaxed in r²SCAN+rVV10 by our DFT code.", "cubic_cell_side_angstrom": 10.618, "positions_angstrom": {"N": [[8.83, 6.34, 0.38], [5.73, 1.24, 8.44], [3.63, 5.28, 6.63], [7.46, 6.68, 8.55], [6.3, 5.25, 10.54], [9.18, 4.75, 8.85], [0.77, 9.11, 6.31], [1.58, 3.5, 6.17], [6.75, 7.57, 5.46], [8.41, 1.5, 3.22], [8.59, 8.63, 6.75], [1.41, 1.34, 7.72], [10.42, 4.54, 4.08], [6.71, 3.97, 7.82], [1.8, 9.21, 8.75], [0.31, 3.09, 1.34], [4.35, 6.15, 4.0], [10.23, 7.54, 8.65], [9.85, 7.41, 4.77], [3.22, 7.67, 6.72], [3.59, 10.35, 7.26], [6.02, 9.01, 8.07], [1.88, 6.29, 4.49], [3.19, 0.59, 2.64], [2.22, 6.46, 9.07], [0.68, 7.99, 0.53], [0.51, 2.22, 4.0], [6.56, 6.64, 2.43], [5.03, 6.48, 8.67], [9.82, 3.18, 6.77], [5.77, 2.05, 3.04], [9.66, 10.21, 4.18], [4.04, 3.33, 4.6], [6.76, 4.16, 3.95], [1.44, 9.08, 3.44], [6.7, 8.1, 0.04], [3.91, 2.55, 7.11], [5.35, 9.49, 1.9]], "O": [[1.28, 3.77, 8.95], [2.24, 4.27, 2.74], [7.86, 3.58, 1.51], [1.15, 0.8, 10.32], [2.48, 0.68, 5.19], [6.91, 9.78, 4.08], [3.36, 4.47, 10.49], [0.59, 5.36, 0.19], [5.33, 2.79, 0.08], [4.78, 4.54, 2.02], [2.64, 6.88, 1.95], [6.17, 10.38, 6.2], [0.05, 6.47, 2.51], [10.58, 0.53, 1.9], [6.3, 2.29, 5.91], [4.17, 0.56, 0.06], [8.61, 5.59, 6.28], [2.82, 9.21, 0.99], [10.04, 10.27, 8.48], [3.92, 9.15, 4.36], [9.45, 1.95, 10.27], [6.75, 0.37, 0.1], [8.1, 9.63, 1.85]], "Si": [[6.91, 8.93, 6.53], [2.75, 10.22, 3.96], [2.84, 5.83, 3.14], [2.37, 9.08, 7.11], [1.79, 8.34, 1.85], [0.67, 3.57, 2.89], [7.35, 2.78, 2.81], [7.09, 6.59, 0.82], [4.95, 4.34, 0.39], [5.71, 2.93, 4.57], [6.73, 9.57, 0.94], [0.19, 6.19, 4.12], [3.27, 3.74, 6.09], [3.54, 6.46, 7.92], [0.8, 2.95, 7.61], [8.57, 4.31, 7.33], [0.95, 0.13, 8.87], [0.12, 8.96, 4.66], [5.26, 10.42, 7.56], [0.07, 1.53, 0.65], [9.01, 6.43, 9.16], [3.29, 6.5, 5.46], [8.41, 7.16, 5.76], [3.95, 10.27, 1.41], [6.37, 5.37, 8.77], [1.91, 4.98, 9.86], [1.14, 7.81, 9.47], [5.79, 5.37, 3.22], [6.2, 7.74, 9.07], [8.14, 10.38, 3.33], [2.86, 1.16, 6.77], [0.12, 3.35, 5.29], [5.53, 1.26, 10.12], [10.1, 1.05, 3.38], [10.04, 8.92, 7.54], [5.68, 2.59, 7.39], [10.41, 6.63, 0.96]], "Zr": [[3.82, 2.52, 2.74], [5.63, 8.34, 3.68], [9.29, 3.85, 0.15]]}}, "density": {"method": "The volume that VASP's r²SCAN+rVV10 gave after the learned potential's quench.", "known_error": "It was 4% from the measured density (root mean square) in 45 oxide glasses and dense films.", "g_per_cm3": 3.07}, "thermal_conductivity": {"method": "Calculated by the harmonic theory of Allen and Feldman, in r²SCAN+rVV10 without spin, by our plane-wave PAW DFT code. That relaxed the cell's atoms again at its volume, to 0.003 eV/Å, and found its force constants by perturbation theory, at 500 eV and Γ. They were interpolated to 4×4×4 wavevectors, with the long-ranged forces of the Born charges. A mode's diffusivity sums its couplings to the others by the heat flux, and we gave that sum's delta function a Gaussian's standard deviation of 1.7 meV, which is four spacings of the lower half of the modes. The modes have Bose–Einstein statistics, and the structure is frozen at every temperature. Anharmonicity, the long free paths of sound waves, any electrons' heat and a film's interfaces are left out.", "known_error": "It usually reads low, and it failed its check on films. For about 55 bulk oxide glasses at room temperature, it gave a median 0.8 of the measured value, and 0.65 to 1.1 for eight in ten. About a quarter of those were measured as diffusivities, which we multiplied by our own heat capacities. For 19 oxide and nitride films the median was 0.8 too, but that range was 0.5 to 1.6, and it predicted the changes between one laboratory's films no better than assuming none. In–Zn and In–Ga–Zn oxides read 0.45 to 0.75, and no oxide of Hf or Zr could be checked. Other temperatures are nearly unchecked, and the cold values can be much lower still, as Si₃N₄'s was at 100 K.", "cautions": ["Some of these results are doubtful; see the notes after them."], "at_300_k_w_per_m_k": 1.13, "along_x_y_and_z_at_300_k_w_per_m_k": [1.03, 1.19, 1.17], "by_temperature_w_per_m_k": {"100 K": 0.432, "150 K": 0.683, "200 K": 0.875, "250 K": 1.02, "300 K": 1.13, "400 K": 1.28, "500 K": 1.37, "600 K": 1.43}, "notes_on_the_results": {"cautions": ["In this cell, halving or doubling the Gaussian changes the value at 100 K by 11%."]}}, "dielectric_response": {"method": "Perturbation theory in r²SCAN+rVV10 by our DFT code, on a shifted 2×2×2 mesh, with the ions' part from the harmonic modes at Γ. One soft mode can dominate that part in a cell.", "known_error": "These weren't themselves checked against measurements. In 356 oxide cells both constants were a median 2% above those of a method in VASP, whose static constant erred by about 25% against measured oxides. That one was 1.6 to 1.8 times too high for five of nine films with much La or Zr, and only 0.4 to 0.6 of the four highest measured constants, those of Nb₂O₅, SrTa₂O₆, LaLuO₃ and a bismuth borate.", "electronic_dielectric_constant": 3.58, "static_dielectric_constant": 7.64, "mean_born_charges_e": {"N": -2.35, "O": -1.97, "Si": 3.27, "Zr": 4.5}}, "run_times": ["r²SCAN+rVV10 relaxation, perturbation theory with a field and Allen–Feldman sums in our DFT code (101 atoms): 354 s on 16 vCPUs (AMD EPYC)."]}